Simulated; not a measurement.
{"formula": "Tl3Cd2I7", "space_group": "Pbam", "property": "Bader charges", "method": {"name": "r²SCAN+rVV10, with Bader's analysis of the density", "program": "our DFT code", "known_error": "In our tests on over 100 crystals, our DFT code's and VASP's mean charges of an element differed by 0.01 e in the median, and by about 0.3 e at most, in perchlorates, where our DFT code's match a calculation with all the electrons."}, "notes": ["Sites are numbered by element in the order of the structure's list, and are given only where an element's atoms differ by 0.05 e or more.", "A Bader charge is not an oxidation state: in a salt it's usually smaller, and in an alloy it also counts how the atoms share the space.", "Our own script averages the atoms' charges, and gives any maximum of the density on a bond between two like atoms of a non-metal or metalloid to those atoms.", "The values leave out spin–orbit coupling.", "The remaining notes are on the crystal's structure and ground state.", "Without spin–orbit coupling, the gap in r²SCAN+rVV10 of a halide of Tl or Pb is typically about 10% too narrow.", "With spin–orbit coupling a gap in r²SCAN+rVV10 is usually too narrow, so it needn't be nearer the real one than the gap without."], "caution": "The crystal's structure or ground state is in some doubt; see the notes after the results.", "structure": {"cell": {"a": 13.508, "b": 14.867, "c": 4.533}, "sites": [["Tl", "2a", 0, 0, 0], ["Tl", "4g", 0.1129, 0.3546, 0], ["Cd", "4h", 0.2253, 0.6051, 0.5], ["I", "2d", 0, 0.5, 0.5], ["I", "4g", 0.1513, 0.6989, 0], ["I", "4h", 0.075, 0.1802, 0.5], ["I", "4h", 0.2011, 0.9306, 0.5]], "relaxed_in": "r²SCAN+rVV10", "starting_structure": "a calculated one from the Materials Project"}, "values": {"mean_charges_e": {"Tl": 0.62, "Cd": 0.84, "I": -0.51}, "charges_of_unlike_sites_e": {"I1": -0.6, "I2": -0.43, "I3": -0.55, "I4": -0.49}, "mean_basin_volumes_Å3": {"Tl": 32.0, "Cd": 21.4, "I": 45.2}}, "ground_state": {"method": "r²SCAN+rVV10", "program": "our DFT code", "energy_above_hull_meV_per_atom": 12, "magnetic_order": "none"}, "notes_on_the_results": {"notes": ["The remaining notes are on the crystal's structure and ground state.", "The ground state's band edges weren't searched for again with spin–orbit coupling, so its gap with that may be too wide."]}, "run_times": {"this_property": ["Our DFT code, r²SCAN+rVV10 single point with Bader charges (24 atoms, 60 k-points): 47 s on 16 vCPUs (AMD EPYC)."]}}